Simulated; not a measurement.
{"formula": "Zr0.952W0.048S2", "space_group": "P-3m1", "property": "random alloy", "of": {"alloy": "Zr1-xWxS2", "x": 0.048}, "method": {"name": "r²SCAN+rVV10 on a special quasirandom cell of 63 atoms, at 0 K and without the entropy of mixing; the gap is HSE06's without spin–orbit coupling, from that cell's highest filled level to its lowest empty one", "program": "The DFT code, and icet 4.0 for the arrangement", "known_error": "In our one test on a magnet of a 4d or 5d metal HSE06's gap was about 2 eV wider than the measured one, and in 44 magnetic insulators of 3d metals it missed by 0.7 eV on average."}, "notes": ["Those differ slightly, which adds to the error of any difference between the runs, and can by itself fail a check.", "The gap is that of one small arrangement, whose outermost levels may lie on a few atoms, so it can differ in a larger cell.", "In our tests two codes' mixing energies differed by up to 1.3 meV per atom, which here would be 0.09 eV in the interaction parameter.", "Without a U, r²SCAN's gap in a compound with moments on an open d shell can be several times too narrow, or missing.", "HSE06 can hold up the moments of an open d shell, and open a false gap in a compound that is really a metal, or make a real gap far too wide.", "Spin–orbit coupling is left out, though it is strong on W, and can change or remove the moments, and with them the order and any gap.", "The cell holds a single W atom, so it shows an isolated impurity and no clusters.", "The distances are means over each shared site's 6 nearest atoms.", "The formation energy is relative to ω-Zr (lower in r²SCAN+rVV10 than its usual form), bcc W and orthorhombic S₈.", "Our list of phases has no other structure of this formula, so none was compared."], "caution": "Some of these results are doubtful; see the notes after them.", "values": {"band_gap_eV": 0.94, "mixing_energy_meV_per_atom": 14.9, "interaction_parameter_eV_per_shared_site": 0.984, "formation_energy_eV_per_atom": -1.724, "net_spin_moment_μB_per_atom": 0.03, "mean_sizes_of_spin_moments_in_atomic_spheres_μB": {"W": 0.95}, "density_g_per_cm3": 3.91, "volume_Å3_per_atom": 22.64, "volume_above_vegards_law_percent": 0.1, "mean_nearest_neighbour_distances_Å": {"Zr–S": 2.56, "W–S": 2.47}}, "structure": {"cell": {"a": 3.657, "c": 5.864}, "sites": [[{"Zr": 0.952, "W": 0.048}, "1a", 0, 0, 0], ["S", "2d", "1/3", "2/3", 0.2467]], "relaxed_in": "r²SCAN+rVV10", "starting_structure": "one between the relaxed ZrS2 and WS2, both begun in the structure of ZrS2, which is a calculated one from the Materials Project"}, "ground_state": {"method": "r²SCAN+rVV10", "program": "dft", "energy_above_hull_meV_per_atom": 30}, "notes_on_the_results": {"notes": ["By a learned potential, WS2 would distort in this structure and gain 102 meV per atom. Its energy and volume leave that out, while the alloy's cell was free to distort, so the mixing energy may be too low, and the departure from Vegard's law may be the distortion's.", "Among measured and predicted phases the hull is of ZrS2 (P-3m1) and WS2 (P6_3/mmc), and lies 15 meV per atom below the end members in this structure, from which the mixing energy is taken.", "Neither end member was found to have moments, and the cell was started with parallel spins on W. Another cell, which was started without spin, gave a mixing energy of 20.8 meV per atom, at x = 0.0476. No other start was tried, so a lower state may exist.", "One atom has most of the cell's spin, so the net moment is an isolated impurity's, and tells of no order.", "The structure is the supercell's average, in ZrS2's symmetry, and the atoms lie up to 0.12 Å from its sites. A learned potential took the relaxation's first steps, and DFT finished it."]}, "run_times": {"this_property": ["r²SCAN+rVV10 single point, 9 runs: from 5 s (3 atoms, 144 k-points, spin-polarised) to 8 s (6 atoms, 363 k-points, spin-polarised, light settings) on 4 vCPUs (AMD EPYC), summing to 58 s.", "r²SCAN+rVV10 single point, 3 runs: from 8 s (6 atoms, 432 k-points, spin-polarised, light settings) to 4.8 min (63 atoms, 140 k-points) on 16 vCPUs (AMD EPYC), summing to 5.1 min.", "r²SCAN+rVV10 single point (63 atoms, 140 k-points, spin-polarised): 6.9 min on 32 vCPUs (AMD EPYC).", "r²SCAN+rVV10 relaxation, 5 runs (3 atoms): from 7 s (375 k-points, 6 steps) to 14 s (864 k-points, 7 steps) on 4 vCPUs (AMD EPYC), summing to 47 s.", "r²SCAN+rVV10 relaxation, 3 runs: from 10 s (3 atoms, 4,356 k-points, 6 steps) to 8.9 min (63 atoms, 36 k-points, spin-polarised, 7 steps) on 16 vCPUs (AMD EPYC), summing to 13 min.", "r²SCAN+rVV10 single point with band energies, 3 runs (3 atoms): from 6 s (144 k-points, bands at 127 k-points) to 10 s (972 k-points, bands at 452 k-points) on 4 vCPUs (AMD EPYC), summing to 22 s.", "r²SCAN+rVV10 single point with band energies, 3 runs (63 atoms, 140 k-points, spin-polarised): from 7.0 min (bands at 30 k-points) to 9.1 min (bands at 97 k-points) on 32 vCPUs (AMD EPYC), summing to 23 min.", "The learned potential PET-MAD, first guess at the structure, which DFT may not use (3 atoms): 10 s on 4 vCPUs (AMD EPYC).", "The learned potential PET-OMat, relaxations of the shaken end members, with the choice of their supercell (63 atoms): 54 s on 4 vCPUs (Intel Xeon).", "icet and the learned potential PET-OMat, search for a special quasirandom structure, and its relaxation to start DFT from (63 atoms): 18 s on 4 vCPUs (Intel Xeon).", "r²SCAN+rVV10 relaxation, unconverged, 2 runs (63 atoms, 36 k-points, 6 steps): 4.7 to 5.3 min each on 16 vCPUs (AMD EPYC).", "HSE06 single point with band energies, 2 runs (63 atoms, 4 k-points, spin-polarised): 6.6 min (bands at 3 k-points) and 13 min (bands at 7 k-points) on 32 vCPUs (AMD EPYC).", "PBEsol+U single point, 2 runs (63 atoms, 4 k-points, spin-polarised): 28 to 34 s each on 16 vCPUs (AMD EPYC).", "PBEsol+U search for the lowest filling of the orbitals (63 atoms, 4 k-points, spin-polarised, light settings): 8.6 min on 16 vCPUs (AMD EPYC).", "HSE06 single point with band energies (63 atoms, 4 k-points, bands at 3 k-points, spin-polarised): 85 min on 32 vCPUs (AMD EPYC).", "Together these used 82 vCPU-hours.", "Its runs, timed or not, include those on its pure end members."]}}